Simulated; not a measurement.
{"formula": "HoGa3", "space_group": "Pm-3m", "property": "phonon-limited electrical resistivity", "method": {"name": "Harmonic phonons and their coupling to the electrons by linear response in r²SCAN, without spin–orbit coupling, and then the Boltzmann equation, whose result our own script scales to the converged plasma energy", "program": "our DFT code", "known_error": "In our tests it gave 0.35 to 1.6 times the measured resistivities of 37 compounds, and typically 0.85 times, but no crystal in those tests has 4f moments."}, "notes": ["The mesh of phonons stands for a supercell 13 Å wide. The electrons' smearing of 0.4 eV, with which the phonons were calculated, can hide a weak charge-density wave. For the sums over the Fermi surface, the phonons and their coupling were interpolated onto a much denser mesh.", "The wire is a square one along an edge of the cubic cell, whose walls scatter every electron diffusely. Wires in other directions may differ: in our two tests on cubic metals, they gave up to 7% more in NiAl, and about twice as much in ReO₃.", "The 4f moments of Ho, which would scatter the carriers too, are left out.", "In our tests on 20 superconductors, λ in r²SCAN was typically 1.5 times the value inferred from experiment.", "The remaining notes are on the crystal's structure and ground state.", "A real form can lie above another if it is made at high pressure or temperature. DFT can also misrank two forms, as r²SCAN puts rutile above anatase, and hcp Co above bcc.", "Ho is calculated as trivalent, with its 4f electrons held in the core, so their moment and levels are left out. Its PAW file is pslibrary's, regenerated with an added f projector that was set by agreement with VASP."], "caution": "Some of these results are doubtful; see the notes after them.", "structure": {"cell": {"a": 4.216}, "sites": [["Ho", "1a", 0, 0, 0], ["Ga", "3c", 0, 0.5, 0.5]], "relaxed_in": "r²SCAN", "starting_structure": "a measured one from the Crystallography Open Database"}, "values": {"resistivity_300K_microohm_cm": 15, "resistivity_rise_300K_percent_per_K": 0.35, "resistivity_77K_microohm_cm": 2.8, "resistivity_of_8nm_wire_along_best_of_three_axes_300K_microohm_cm": 27, "current_weighted_mean_free_path_300K_nm": 7.0, "drude_lifetime_300K_fs": 6.2, "electronic_thermal_conductivity_by_wiedemann_franz_300K_W_per_m_K": 50, "plasma_energy_eV": 7.3, "root_mean_square_fermi_speed_1e6_m_per_s": 0.94, "states_of_both_spins_at_fermi_level_per_eV_per_atom": 0.44, "electron_phonon_coupling_lambda": 0.7, "transport_electron_phonon_coupling": 0.71, "phonon_energy_below_which_half_of_the_transport_coupling_lies_meV": 12, "phonon_energy_below_which_half_of_the_resistivity_at_77K_lies_meV": 11}, "ground_state": {"method": "r²SCAN", "program": "our DFT code", "energy_above_hull_meV_per_atom": 24, "magnetic_order_without_4f_moments": "none"}, "notes_on_the_results": {"notes": ["The density of states is averaged over much less than 0.1 eV, and a mean over that range differs from it.", "In μΩ cm, the resistivity is 1207 times the transport coupling, λ_tr, over the square of the plasma energy in eV, times 0.98 for how fully 300 K excites the phonons, and times 0.95 for the rest: the current favours the states that scatter least, and the bands change within kT of the Fermi level. The rise with temperature and the value at 77 K are by Ziman's formula, which at 77 K lay 10 to 80% above the full Boltzmann equation in our tests.", "The mean free path isn't scaled to the converged plasma energy, and its convergence with the mesh for the Fermi surface wasn't checked. With an eighth of the points on the mesh for the Fermi surface, the resistivity comes out 1% higher, and the wire's differs by 1%. The full mesh's density of states is within 3% of the converged one. The phonons' own mesh wasn't refined. The phonons were calculated directly at none of the wavevectors that would double the primitive cell, so an instability there could be missed.", "The remaining notes are on the crystal's structure and ground state.", "The crystal lies 24 meV per atom above another structure of this formula, one from the Materials Project in space group P6_3/mmc."]}, "run_times": {"this_property": ["Our DFT code, r²SCAN single point (4 atoms, 128 k-points): 5 s on 4 vCPUs (Intel Xeon).", "Our DFT code, r²SCAN relaxation, 2 runs (4 atoms, 2 steps): 5 s (500 k-points) and 9 s (2,916 k-points) on 4 vCPUs (Intel Xeon).", "Our DFT code, r²SCAN DFPT electron–phonon coupling with its ground state, Boltzmann resistivity and Eliashberg equations (4 atoms, 9×9×9 k-mesh, 3×3×3 q-mesh, 24×24×24 fine k- and q-mesh): 5.0 min on 16 vCPUs (Intel Xeon).", "Together these used 81 vCPU-minutes."]}}